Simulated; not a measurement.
{"step": "cyclo[CH(SiH)CHCHCHCH]* → cyclo[CH(Si)CHCHCHCH]* + H*", "face": "MnP-type RhSi(011)", "about": "Part of a network of reactions for the thermal atomic layer deposition of RhSi on itself. The slab was cut from the crystal at rev-vdW-DF2's lattice (a = 5.570, b = 3.107, c = 6.393 Å), and is 7.0 Å thick, with its lowest 50% of atoms held and Si outermost. In rev-vdW-DF2 it had the lowest surface energy of 38 endings of 9 low-index faces that aren't polar, each in its smallest cell, at chemical potentials midway between those of the film's equilibria with its two neighbouring solids. In rev-vdW-DF2's tests of this slab with Cl, CO and an adatom, a finer k-mesh than the energies' moved an energy of adsorption by up to 0.02 eV (1.2%), and more held layers by 0.05 eV (3.8%), where the percentages are of those energies' mean size. The film is taken to be this form of the crystal, though it may grow in another, or be amorphous.", "method": "Plane-wave PAW DFT in our DFT code. rev-vdW-DF2 made the structures and vibrations, from starts that learned potentials proposed, and r²SCAN+rVV10, optB88-vdW and RPBE are single points on those structures. optB88-vdW is close kin to rev-vdW-DF2, so their agreement shows little, and RPBE has no dispersion, so it binds large fragments too weakly. A star marks what is adsorbed. Each fragment is alone in its cell on a clean face, where a film that grows is crowded and rough. Energies are electronic, with no zero-point energy unless they say so. The slab is Rh48Si48, with its lowest 48 atoms held, in a cell of 1.58 nm² by 22.5 Å, with a dipole correction. Its k-mesh is 2×2 shifted for structures and 2×2 shifted for energies, which are extrapolated from a Gaussian smearing of 0.2 eV. Each energy had a search for lower electronic states. rev-vdW-DF2's also tested for a magnet, and the other methods have spin only where it found one. Wavenumbers are with the slab held still, so by the reduced mass the stretch of a bond to one of its atoms is too low, by up to about half where that atom is much the lighter. Reactants and products are each at their lowest found, and apart, from runs that aren't among those timed here. Atoms count as bonded within 1.22 times the sum of their covalent radii plus 0.1 Å, and hollows of different stacking aren't told apart.", "search": "The learned potential PET-MAD began 18 scans and 40 guesses with the bonds half made, and refined the lowest, which it also tried at 24 other places. Another learned potential climbed from 32 copies of the lowest tops. DFT tried 4 of the lowest paths, and a lower one may exist. Moves between sites and conformers are taken to be faster than the step. One calculator jumped between all these structures, which is the likely cause of any warning on its trajectory's energy.", "known_errors": ["Against 15 barriers of small molecules on Ru, Rh, Ir and NiAl, derived from measurements (three are those of functionals that match molecular beams, one of them RPBE), the mean absolute error was 0.41 eV (46% of the mean size) in rev-vdW-DF2, 0.50 (55%) in r²SCAN+rVV10, 0.35 (39%) in optB88-vdW and 0.16 (18%) in RPBE. On average rev-vdW-DF2 put the 7 from the gas 0.56 eV (77%) too low, the 5 splittings on the surface 0.29 eV (31%) too low and the 3 recombinations 0.28 eV (22%) too high. In rev-vdW-DF2, 29 differences between them of over 0.2 eV (0.87 on average) were 58% off, and 86% had the right sign. So rev-vdW-DF2 missed our pass mark (0.2 eV and 25%, with differences under 50% off and 85% right in sign). RPBE met it. Trends between faces are barely tested. No measured case had a halogen, a precursor or a large ligand, or was on Mo or a silicide.", "A random 162 steps were searched again on PET-MAD alone, about three times as hard and from another seed. In rev-vdW-DF2 its top was over 0.1 eV lower (about 14% of a typical barrier) in 24, and that much higher in 11. Only 10 of the lower ones were converged saddles that lead to the products, and those were at most 0.5 eV lower.", "As a test of the program alone, VASP made r²SCAN+rVV10 single points on the same structures for 1099 steps of smaller fragments without spin. Its barriers differed from our DFT code's by a mean 0.004 eV (0.6% of their mean size), and by at most 0.03."], "outcome": "The top is a saddle that was converged on DFT's forces, with a negative curvature along its mode. DFT relaxations from its two sides gave the structures before and after it. Those could stop at 0.05 eV/Å, so either may be a shelf and no true minimum.", "top_above_the_reactants_eV": {"rev-vdW-DF2": 0.45, "r²SCAN+rVV10": 0.56, "optB88-vdW": 0.48, "RPBE": 0.38, "range": "0.18 eV, 39% of their mean size (0.11 eV without RPBE)"}, "reaction_energy_eV": {"rev-vdW-DF2": 0.32, "r²SCAN+rVV10": 0.37, "optB88-vdW": 0.27, "RPBE": 0.16, "range": "0.21 eV, 75% of their mean size (0.10 eV without RPBE)", "signs": "agree"}, "rates": {"about": "By transition-state theory, at kT/h over the highest in free energy of the top and the two sides, with no tunnelling, diffusion or count of equivalent paths. Where two fragments meet, a constant is per site, and is to be multiplied by both coverages. The adsorbate's atoms vibrate harmonically on a rigid slab, with imaginary modes and those under 50 cm⁻¹ raised to that, which understates the entropy of what is loosely bound.", "°C": [200, 300, 400], "forward": {"rev-vdW-DF2_zero_point_change_to_the_top_eV": -0.08, "rev-vdW-DF2_prefactor_over_the_top_at_300_°C_per_s": "1.2e+13", "log10_rate_constant_per_s": {"rev-vdW-DF2": [9.2, 9.9, 10.4], "r²SCAN+rVV10": [8.0, 8.9, 9.6], "optB88-vdW": [8.8, 9.6, 10.2], "RPBE": [9.9, 10.5, 10.9], "range": [1.9, 1.6, 1.3], "range_without_RPBE": [1.2, 1.0, 0.8]}}, "backward": {"rev-vdW-DF2_zero_point_change_to_the_top_eV": -0.07, "rev-vdW-DF2_prefactor_over_the_top_at_300_°C_per_s": "7.5e+12", "log10_rate_constant_per_s": {"rev-vdW-DF2": [12.2, 12.3, 12.5], "r²SCAN+rVV10": [11.6, 11.8, 12.0], "optB88-vdW": [11.4, 11.7, 11.9], "RPBE": [11.3, 11.6, 11.8], "range": [0.9, 0.7, 0.7], "range_without_RPBE": [0.8, 0.6, 0.6]}}}, "in_rev-vdW-DF2": {"apart": {"cyclo[CH(SiH)CHCHCHCH]*": "Si to 2 Rh; C to 1 Si (×2); C to 1 Rh", "H*": "H to 1 Si", "cyclo[CH(Si)CHCHCHCH]*": "Si to 3 Rh and 2 Si; C to 1 Si (×2)"}, "along_the_path": {"before": {"eV_against_the_top_on_the_structures_mesh": -0.44, "parting_Si1–H2_Å": 1.52, "bonded": "Si to 2 Rh; C to 1 Si (×2)"}, "top": {"eV_against_the_top_on_the_structures_mesh": 0.0, "parting_Si1–H2_Å": 2.14, "bonded": "Si to 3 Rh and 2 Si; H to 1 Rh; C to 1 Si (×2)"}, "after": {"eV_against_the_top_on_the_structures_mesh": -0.08, "parting_Si1–H2_Å": 2.72, "bonded": "Si to 3 Rh and 2 Si; H to 2 Rh; C to 1 Si (×2)"}}, "at_the_top": {"bonds_to_the_slab_Å": {"Si1–Rh(s)": [2.3, 2.6, 2.66], "Si1–Si(s)": [2.82, 2.84], "H2–Rh(s)": [1.72], "C5–Si(s)": [1.97], "C11–Si(s)": [1.94]}, "own_bonds_Å": {"Si1–C3": 1.99, "C3–C5": 1.56, "C5–C7": 1.5, "C7–C9": 1.37, "C3–C11": 1.56, "C9–C11": 1.5}, "bader_charge_e": -0.68, "bader_charges_e": {"Si1": 1.11, "C3": -0.54, "C5": -0.55, "C7": -0.08, "C9": -0.08, "C11": -0.58}, "work_function_eV": {"clean": 4.84, "with_it": 4.42}, "d_band_centre_of_the_bonded_atoms_when_clean_eV": -2.06, "largest_move_of_a_slab_atom_Å": 0.27, "wavenumbers_cm-1": "629i 92 140 175 196 262 292 327 368 457 531 608 649 709 731 756 823 879 885 950 963 974 993 1059 1080 1141 1216 1225 1300 1398 1481 2953 2982 3005 3085 3102", "structure_Å": "Si1 0.00 0.00 1.03; H2 0.57 2.04 0.76; C3 0.77 -1.26 2.36; H4 0.54 -0.95 3.39; C5 0.34 -2.74 2.12; H6 -0.44 -3.10 2.81; C7 1.62 -3.51 2.13; H8 1.67 -4.60 2.15; C9 2.71 -2.68 2.05; H10 3.75 -3.01 2.06; C11 2.31 -1.23 2.09; H12 2.87 -0.61 2.81; Si(s) -0.32 1.18 -1.53; Rh(s) 0.32 -1.10 -0.96; Rh(s) -2.20 0.01 -0.36; Rh(s) 1.78 1.46 -0.31; Si(s) 2.61 -0.72 0.25; Si(s) 0.01 -3.21 0.24"}}, "run_times": ["a search for a fragment's poses with the learned potential PET-MAD (108 atoms): 611 s on 16 vCPUs (AMD EPYC).", "a search for a step's saddles with the learned potential PET-MAD (108 atoms): 584 s on 16 vCPUs (AMD EPYC).", "rev-vdW-DF2 search for a saddle and its ends in our DFT code, with the learned potential PET-MAD choosing the steps, 2 runs (108 atoms): 372 to 640 s each on 16 vCPUs (AMD EPYC).", "rev-vdW-DF2 relaxation of a slab in our DFT code (96 atoms): 34 s on 16 vCPUs (AMD EPYC).", "rev-vdW-DF2 single point on a slab in our DFT code, with a search for lower electronic states, 3 runs (96 to 108 atoms): 20 to 224 s each on 16 vCPUs (AMD EPYC).", "r²SCAN+rVV10 single point on a slab in our DFT code, with a search for lower electronic states, 2 runs (96 to 108 atoms): 98 to 218 s each on 16 vCPUs (AMD EPYC, Intel Xeon).", "optB88-vdW single point on a slab in our DFT code, with a search for lower electronic states, 2 runs (96 to 108 atoms): 34 to 72 s each on 16 vCPUs (AMD EPYC).", "RPBE single point on a slab in our DFT code, with a search for lower electronic states, 2 runs (96 to 108 atoms): 19 to 23 s each on 16 vCPUs (AMD EPYC).", "searches for saddles and their ends with a learned potential, and not DFT (108 atoms): 23 s on one shared H100.", "rev-vdW-DF2 force constants of an adsorbate by finite differences in our DFT code, 2 runs (108 atoms): 1,233 to 1,627 s each on 16 vCPUs (Intel Xeon)."]}